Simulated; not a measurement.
{"formula": "SrBi2IrO6", "space_group": "P2_1/c", "property": "refractive index and optical absorption", "method": {"name": "r²SCAN by independent particles, moved to HSE06's gap, without excitons, local fields, phonons or spin–orbit coupling", "program": "dft", "known_error": "We have no test on magnets, and in our tests on 54 other crystals with direct gaps over 1.2 eV, it missed the refractive index measured below the gap by 3% on average."}, "notes": ["Spin–orbit coupling, which is left out, may change the gap and this spectrum.", "The onsets share the error of HSE06's gap. In our one test on a magnet of a 4d or 5d metal HSE06's gap was about 2 eV wider than the measured one, and in 44 magnetic insulators of 3d metals it missed by 0.7 eV on average.", "The remaining notes are on the crystal's structure and ground state.", "The magnetic orders were compared without spin–orbit coupling, which is strong on Ir, and can change which is lowest.", "r²SCAN can choose the wrong magnetic order, or give one to a crystal that really has none."], "caution": "Some of these results are doubtful; see the notes after them.", "structure": {"cell": {"a": 5.643, "b": 6.397, "c": 9.87, "beta": 123.76}, "sites": [["Sr", "2a", 0, 0, 0], ["Bi", "4e", 0.2244, 0.0568, 0.7179], ["Ir", "2d", 0.5, 0, 0.5], ["O", "4e", 0.1673, 0.0954, 0.2843], ["O", "4e", 0.1916, 0.6494, 0.0125], ["O", "4e", 0.4109, 0.2315, 0.6014]], "relaxed_in": "r²SCAN", "starting_structure": "a calculated one from the Alexandria database"}, "values": {"refractive_index_at_long_wavelengths": 2.58, "electronic_permittivity": 6.66, "refractive_index_at_589_nm": 2.47, "refractive_index_at_589_nm_by_polarisation": {"at 10° from c": 2.22, "along b": 2.26, "at 23° from a": 2.88}, "birefringence_at_long_wavelengths": 0.205, "birefringence_at_589_nm": 0.663, "abbe_number": null, "onset_of_direct_absorption_at_1_per_μm_eV": 1.4, "onset_above_band_gap_eV": 0.04, "onset_of_direct_absorption_at_10_per_μm_eV": 1.61, "direct_absorption_at_589_nm_per_μm": 13, "efficiency_of_an_ideal_solar_cell_0.5_μm_thick_by_direct_absorption_percent": 28.8}, "ground_state": {"method": "r²SCAN", "program": "dft", "energy_above_hull_meV_per_atom": 65, "magnetic_order": "antiferromagnetic"}, "notes_on_the_results": {"notes": ["Every transition is moved up by 1.00 eV, which makes the least direct gap 1.39 eV, as in HSE06. The band gap in HSE06 is 1.36 eV, and without phonons nothing is absorbed between the two.", "The transition across r²SCAN's least direct gap is forbidden or nearly so: its Kane energy 2|p|²/m is under 0.01 eV. The first transition at that point whose mean Kane energy is 1 eV or more lies 2.98 eV higher.", "Some polarisation reaches 1 per μm at 1.39 eV, and at 1.50 eV all of them do, a spread of 0.11 eV. The first polarisation lies along b and the last nearly perpendicular to the bc plane, 90° apart.", "Up to 8 eV, the mean ε₂, smoothed by 0.1 eV, has peaks of 3.7 at 1.7 eV, 4.9 at 4.1 eV and 6.8 at 6.9 eV.", "Light of 589 nm lies above the direct gap, so the index there is the real part of a complex one, which we haven't tested and which can change fast with the wavelength. The mean index doesn't rise from 656 nm to 486, where it is 2.46 and 2.33, so it has no Abbe number.", "Sunlight (AM1.5G) offers 34.5 mA/cm² above the band gap of 1.36 eV, of which a film 500 nm thick on a mirror, with no reflection at its front, absorbs 29.6. With only the radiative loss of a perfect absorber with that gap, a film's efficiency would be 28.8%. That is as uncertain as the absorption near the edge.", "The shift exceeds the gap that it corrects, so the strength of the absorption near the edge is uncertain. Where that absorption is strong, the index is uncertain too, even at long wavelengths. In a magnet one shift for all transitions is crude, and those within an ion's own shell, which colour many such crystals, are missing. With Bi, spin–orbit coupling could lower the edge by anything from almost nothing to about 1.2 eV, and no value from this spectrum is corrected for that. If p, d or f levels of Bi and Ir form a band edge, spin–orbit coupling mixes them, which can brighten a weak or forbidden transition, though not one that parity forbids, and can shrink the spread between polarisations.", "HSE06 can hold up moments and open a false gap in a compound of a 4d or 5d metal that is really a metal, as many ruthenates and molybdates are.", "The remaining notes are on the crystal's structure and ground state.", "The ground state's band edges weren't searched for again with spin–orbit coupling, so its gap with that may be too wide.", "Without a U, the gap in r²SCAN of a compound with moments on an open d shell can be several times too narrow."]}, "run_times": {"this_property": ["HSE06 single point with band energies (40 atoms, 18 k-points, bands at 9 k-points, spin-polarised): 82 s on 32 vCPUs (AMD EPYC).", "r²SCAN single point with independent-particle optics (40 atoms, 72 k-points, 350 bands, k·p interpolation between the k-points, spin-polarised): 3.8 min on 16 vCPUs (AMD EPYC).", "r²SCAN single point with independent-particle optics (40 atoms, 72 k-points, 1 k-point for the optics, 86 empty bands, spin-polarised): 2.4 min on 16 vCPUs (AMD EPYC).", "Together these used 2.4 vCPU-hours."]}}